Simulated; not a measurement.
{"formula": "La3Ge2Si4", "space_group": "C2/m", "property": "electric field gradients and quadrupole couplings", "method": {"name": "r²SCAN", "program": "dft", "known_error": "In our tests on 74 crystals, 83 quadrupole couplings of various elements lay typically 10% from the measured ones, and within 25% four times in five, though small ones can be far off."}, "notes": ["The gradients are for atoms at rest. Vzz is the tensor's principal value of largest size. A coupling is the size of eQVzz/h, for the isotope's tabulated quadrupole moment Q (Stone, IAEA, INDC(NDS)-0833, 2021). A site's number counts its element's sites in the structure's order."], "caution": "Some of these results are doubtful; see the notes after them.", "values": {"sites": {"La1": {"Vzz_1e21_V_per_m2": -3.2, "asymmetry": 0.74, "Vzz_axis": "along b", "isotope": "139La", "quadrupole_coupling_size_MHz": 15.9, "highest_NQR_line_MHz": 3.22}, "La2": {"Vzz_1e21_V_per_m2": 3.63, "asymmetry": 0.56, "Vzz_axis": "at 56° to its shortest bond (to Si)", "isotope": "139La", "quadrupole_coupling_size_MHz": 18.1, "highest_NQR_line_MHz": 3.75}, "Ge": {"Vzz_1e21_V_per_m2": -9.68, "asymmetry": 0.53, "isotope": "73Ge", "quadrupole_coupling_size_MHz": 45.9, "highest_NQR_line_MHz": 7.47}, "Si1": {"Vzz_1e21_V_per_m2": -3.38, "asymmetry": 0.44}, "Si2": {"Vzz_1e21_V_per_m2": -2.96, "asymmetry": 0.76}}}, "structure": {"cell": {"a": 11.69, "b": 4.048, "c": 8.749, "beta": 100.77}, "sites": [["La", "2a", 0, 0, 0], ["La", "4i", 0.3346, 0, 0.3315], ["Ge", "4i", 0.3812, 0, 0.7177], ["Si", "4i", 0.0453, 0, 0.3895], ["Si", "4i", 0.284, 0, 0.9544]], "relaxed_in": "r²SCAN", "starting_structure": "a calculated one from the Alexandria database"}, "ground_state": {"method": "r²SCAN", "program": "dft", "energy_above_hull_meV_per_atom": 58, "magnetic_order": "none"}, "notes_on_the_results": {"notes": ["At Ge, Si1 and Si2, a coarser mesh of k-points may change the gradient by up to a quarter, or by 0.04 × 10²¹ V/m² where it is small."]}, "run_times": {"this_property": ["r²SCAN single point with electric field gradients, 2 runs (9 atoms): 18 s (960 k-points) and 23 s (1,920 k-points) on 16 vCPUs (AMD EPYC)."]}}